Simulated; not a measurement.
{"formula": "Pb3BrCl5", "space_group": "C2/m", "property": "relaxed structure and formation energy", "method": {"name": "r²SCAN+rVV10", "program": "dft"}, "notes": ["A learned potential took the relaxation's first steps, and DFT finished it. No distortion of lower symmetry was looked for, except any that an order of spins or orbitals brings, so the crystal may be unstable against one.", "The values with spin–orbit coupling rest on a further run, with no atom moved. All the others leave it out. In our tests on four compounds of Pb, formation energies lay 0.12 eV per atom below measured enthalpies on average without the coupling, and 0.03 below with it.", "The hull is built from a list of measured and predicted phases of these elements, in the same method. Most of those were relaxed by a learned potential and then loosely by DFT, which in a few left the potential's cell as it was.", "Without spin–orbit coupling, which lowers free atoms of Tl, Pb, Bi and Po, the cohesive energy is too high.", "A label such as Pb1 counts that element's sites, in the structure's order.", "The formation energy is relative to fcc Pb, solid Br₂ and Cl₂ molecules.", "Our list of phases has no other structure of this formula, so none was compared.", "Without spin–orbit coupling, the gap in r²SCAN+rVV10 of a halide of Tl or Pb is typically about 10% too narrow.", "With spin–orbit coupling a gap in r²SCAN+rVV10 is usually too narrow, so it needn't be nearer the real one than the gap without."], "values": {"formation_energy_eV_per_atom": -1.314, "energy_above_hull_meV_per_atom": 88, "cohesive_energy_eV_per_atom": 3.24, "band_gap_eV": 3.28, "gap_is_direct": false, "least_direct_gap_eV": 3.45, "density_g_per_cm3": 4.83, "volume_Å3_per_atom": 33.55, "magnetic_order": "none", "formation_energy_with_spin_orbit_eV_per_atom": -1.21, "band_gap_with_spin_orbit_eV": 2.57, "least_direct_gap_with_spin_orbit_eV": 2.73, "dimensions_of_bonding": 3, "is_polar": false, "nearest_neighbours_Å": {"Pb–Cl": 2.84, "Pb–Br": 2.98}, "neighbours": {"Pb1 and Pb2": "4 Cl at 2.88 to 2.90 Å and 2 Br at 2.98 to 3.01 Å [PbCl₄Br₂ octahedron, angles 80 to 100°]", "Pb3": "6 Cl (1 at 2.84, 2 at 2.88 and 3 at 2.92 Å) [PbCl₆ octahedron, angles 78 to 101°]", "Pb4": "5 Cl (3 at 2.86, 1 at 2.91 and 1 at 2.93 Å) and 1 Br at 2.98 Å [PbCl₅Br octahedron, angles 80 to 111°]", "Br": "3 Pb (2 at 2.98 and 1 at 3.01 Å)", "Cl1, Cl2 and Cl3": "3 Pb at 2.84 to 2.93 Å", "Cl4": "3 Pb (1 at 2.86, 1 at 2.88 and 1 at 2.89 Å)"}, "lowest_mixture_of_other_formulas": [{"formula": "PbCl2", "space_group": "Pnma", "share_of_atoms": 0.667, "formation_energy_eV_per_atom": -1.464, "structure_is_from": "the Materials Project"}, {"formula": "PbBrCl", "space_group": "Pnma", "share_of_atoms": 0.333, "formation_energy_eV_per_atom": -1.278, "structure_is_from": "the Materials Project"}], "energy_above_that_mixture_meV_per_atom": 88}, "structure": {"cell": {"a": 13.075, "b": 9.422, "c": 10.586, "beta": 112.15}, "sites": [["Pb", "2a", 0, 0, 0], ["Pb", "2c", 0, 0, 0.5], ["Pb", "4i", 0.3304, 0, 0.8294], ["Pb", "4i", 0.3483, 0, 0.3197], ["Br", "4i", 0.116, 0, 0.306], ["Cl", "4g", 0, 0.3055, 0], ["Cl", "4i", 0.2284, 0, 0.0232], ["Cl", "4i", 0.4136, 0, 0.6095], ["Cl", "8j", 0.1586, 0.1965, 0.6786]], "relaxed_in": "r²SCAN+rVV10", "before_relaxation": {"source": "a calculated one from the Alexandria database", "space_group": "C2/m", "cell": {"a": 13.289, "b": 9.6, "c": 10.772, "beta": 112.99}, "sites": [["Pb", "2a", 0, 0, 0], ["Pb", "2c", 0, 0, 0.5], ["Pb", "4i", 0.3306, 0, 0.8328], ["Pb", "4i", 0.345, 0, 0.3267], ["Br", "4i", 0.1112, 0, 0.3046], ["Cl", "4g", 0, 0.3048, 0], ["Cl", "4i", 0.2305, 0, 0.0289], ["Cl", "4i", 0.4214, 0, 0.62], ["Cl", "8j", 0.1614, 0.1968, 0.6744]]}}, "notes_on_the_results": {"notes": ["Through their 2 Br and 4 Cl, Pb1 and Pb2 each share edges with 2 Pb, and corners with 8 Pb (Pb–Cl/Br–Pb 124 to 138°). Through its 6 Cl, Pb3 shares edges with 2 Pb, and corners with 8 Pb (Pb–Cl–Pb 119 to 144°). Through its 1 Br and 5 Cl, Pb4 shares edges with 2 Pb, and corners with 8 Pb (Pb–Cl/Br–Pb 119 to 144°).", "The relaxed crystal is itself among the listed phases, one from Alexandria.", "No moments survive from a start with parallel spins.", "The band gap is indirect, from a point near k = (0.47, 0.01, 0.24) to Γ. The least direct gap lies at Γ. Here k is in the reciprocal axes of the conventional cell."], "on_the_method": {"known_error": "On compounds with a large volume per atom in our tests, it missed measured formation enthalpies by 0.06 eV per atom and volumes by 1.7% on average. Its competing phases and elements may have used any of our builds. Put on one zero, their energies agreed within 0.13 meV per atom in nine of ten, but about one magnetic run in fifty ended in another state."}}, "run_times": {"relaxation_and_ground_state": ["The learned potential PET-MAD, first guess at the structure, which DFT may not use (18 atoms): 9 s on 4 vCPUs (AMD EPYC).", "r²SCAN+rVV10 single point, 2 runs (18 atoms): 12 s (18 k-points, spin-polarised) and 14 s (75 k-points) on 16 vCPUs (Intel Xeon).", "r²SCAN+rVV10 single point (18 atoms, 15 k-points): 19 s on 4 vCPUs (Intel Xeon).", "r²SCAN+rVV10 relaxation (18 atoms, 18 k-points, 6 steps): 13 s on 16 vCPUs (Intel Xeon).", "r²SCAN+rVV10 single point with band energies, 2 runs (18 atoms, 18 k-points): 18 s (bands at 38 k-points) and 24 s (bands at 52 k-points) on 16 vCPUs (Intel Xeon).", "r²SCAN+rVV10+SOC single point with band energies, 2 runs (18 atoms, 15 k-points): 27 s (bands at 11 k-points) and 58 s (with a search for the band edges over many further k-points) on 16 vCPUs (Intel Xeon).", "Together these used 46 vCPU-minutes."]}}